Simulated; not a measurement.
{"formula": "KPbHF6", "space_group": "P1", "property": "electric field gradients and quadrupole couplings", "method": {"name": "r²SCAN", "program": "dft", "known_error": "In our tests on 74 crystals, 83 quadrupole couplings of various elements lay typically 10% from the measured ones, and within 25% four times in five, though small ones can be far off."}, "notes": ["The gradients are for atoms at rest. Vzz is the tensor's principal value of largest size. A coupling is the size of eQVzz/h, for the isotope's tabulated quadrupole moment Q (Stone, IAEA, INDC(NDS)-0833, 2021). A site's number counts its element's sites in the structure's order.", "Spin–orbit coupling is left out, which can move the gradients at and beside Pb. In our tests it moved some heavy elements' by next to nothing, and Bi's in Bi₂Se₃ by over half.", "We haven't compared a gradient at Pb with measurement, so the known error doesn't cover it.", "Our tests had no ²H.", "The remaining notes are on the crystal's structure and ground state.", "The gap of a halide in r²SCAN is typically 25 to 35% too narrow, by our tests."], "caution": "Some of these results are doubtful; see the notes after them.", "values": {"sites": {"K": {"Vzz_1e21_V_per_m2": -1.01, "asymmetry": 0.92, "Vzz_axis": "towards a neighbouring F", "isotope": "39K", "quadrupole_coupling_size_MHz": 1.47, "highest_NQR_line_MHz": 0.833}, "Pb": {"Vzz_1e21_V_per_m2": -22.0, "asymmetry": 0.78}, "H": {"Vzz_1e21_V_per_m2": 1.51, "asymmetry": 0.11, "isotope": "2H", "quadrupole_coupling_size_MHz": 0.104, "highest_NQR_line_MHz": 0.081}, "F1": {"Vzz_1e21_V_per_m2": 12.3, "asymmetry": 0.5}, "F2": {"Vzz_1e21_V_per_m2": 14.1, "asymmetry": 0.1}, "F3": {"Vzz_1e21_V_per_m2": 16.7, "asymmetry": 0.12}, "F4": {"Vzz_1e21_V_per_m2": 14.7, "asymmetry": 0.7}, "F5": {"Vzz_1e21_V_per_m2": 15.3, "asymmetry": 0.09}, "F6": {"Vzz_1e21_V_per_m2": 18.2, "asymmetry": 0.11}}}, "structure": {"cell": {"a": 4.787, "b": 5.369, "c": 5.934, "alpha": 86.16, "beta": 64.89, "gamma": 81.86}, "sites": [["K", "1a", 0, 0, 0], ["Pb", "1a", 0.6523, 0.5582, 0.6028], ["H", "1a", 0.3638, 0.4888, 0.2945], ["F", "1a", 0.0984, 0.6043, 0.315], ["F", "1a", 0.2034, 0.4771, 0.8009], ["F", "1a", 0.5086, 0.879, 0.4608], ["F", "1a", 0.5737, 0.3972, 0.2845], ["F", "1a", 0.6096, 0.7608, 0.8988], ["F", "1a", 0.8374, 0.2066, 0.642]], "relaxed_in": "r²SCAN", "starting_structure": "a calculated one from the Alexandria database"}, "ground_state": {"method": "r²SCAN", "program": "dft", "energy_above_hull_meV_per_atom": 47, "magnetic_order": "none"}, "notes_on_the_results": {"notes": ["Where the asymmetry is near 1, Vzz's sign and axis say little.", "The remaining notes are on the crystal's structure and ground state.", "Started from a learned potential's guess instead, DFT relaxes the crystal into another form, with space group P1 and 15.21 Å³ per atom, which is 25 meV per atom lower, and which the energy above the hull doesn't count."]}, "run_times": {"this_property": ["r²SCAN single point with electric field gradients (9 atoms, 324 k-points): 16 s on 16 vCPUs (Intel Xeon)."]}}